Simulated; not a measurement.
{"formula": "K4PdP2S8", "space_group": "P-1", "property": "vacancy", "of": {"defect": "P vacancy", "ends_as": "S on P's site beside a vacancy of S", "charge": 0}, "method": {"name": "r²SCAN+rVV10 supercell, relaxed in a fixed cell", "program": "dft", "known_error": "In 25 pure metals the vacancy's energy was 0.3 eV from the measured one on average and up to 1.1 eV off, and five vacancies other than O's in compounds with a gap were 0.2 to 1.1 eV too low; no alloy or metallic compound was checked, and of magnetic compounds only two oxides, whose O vacancies were 0.3 and 0.9 eV too high."}, "notes": ["It is in a supercell of 60 atoms that repeats every 12.0 Å.", "In the compound the chemical potential of P is at most its element's, and wherever it is lower, the vacancy costs less by as much.", "Only the neutral defect was calculated, though in a crystal with a gap a charged one may cost less.", "The remaining notes are on the crystal's structure and ground state.", "The gap in r²SCAN+rVV10 is typically 20 to 30% too narrow, by our tests."], "values": {"formation_energy_with_its_atom_put_in_its_element_eV": 3.31, "the_same_with_no_atom_moved_eV": 7.17, "element_as": "black P (space group Cmce; measured enthalpies usually start from red P or else from white P, which lies higher)", "change_of_net_moment_muB": 1.0}, "structure": {"cell": {"a": 6.335, "b": 6.812, "c": 8.939, "alpha": 88.46, "beta": 81.84, "gamma": 84.4}, "sites": [["K", "2i", 0.2486, 0.7848, 0.5289], ["K", "2i", 0.2962, 0.3341, 0.1409], ["Pd", "1a", 0, 0, 0], ["P", "2i", 0.1728, 0.2719, 0.7371], ["S", "2i", 0.1369, 0.8074, 0.1923], ["S", "2i", 0.2177, 0.533, 0.8214], ["S", "2i", 0.2446, 0.2629, 0.5098], ["S", "2i", 0.3289, 0.041, 0.8492]], "relaxed_in": "r²SCAN+rVV10", "starting_structure": "a calculated one from the Materials Project"}, "ground_state": {"method": "r²SCAN+rVV10", "program": "dft", "energy_above_hull_meV_per_atom": 0, "magnetic_order": "none"}, "notes_on_the_results": {"notes": ["Relaxing moves the nearest atoms: 4 S by between 1.54 Å inwards and 0.52 Å outwards. One S atom moves into the empty site and leaves its own, so the defect is an antisite beside a vacancy of S. The distances that shorten by 0.4 Å or more, to under 3.6 Å, are 2 S–S from 3.36 to 2.06 Å, 1 S–S from 3.40 to 2.92 Å and 1 Pd–S from 4.20 to 3.48 Å.", "The crystal's gap in r²SCAN+rVV10 is 1.90 eV, and the vacancy leaves 2.0 electrons in it, about 0.5 eV above the valence band, and 1.0 empty states in it, about 1.5 eV above the valence band. Further filled levels lie up to about 0.2 eV above the valence band.", "A learned potential (PET-OMat) gave DFT its first guess. It also pushed the atoms around this vacancy to look for other minima, and the lowest that it reached in that way led DFT to the form that counts. Such a search can miss a still lower one. From the undistorted crystal, DFT reached the same energy. Ten further starting structures for DFT had a new bond or two between the vacancy's anions, or one anion moved into the empty site. Those gave no clearly lower form. Also relaxed: the same site from a starting structure with an anion in the empty site, 0.07 eV higher (its largest move is S's 1.72 Å, its shortest new contact is S–S at 2.03 Å and its highest filled level lies about 0.5 eV above the valence band); the same site from its first guess, 0.27 eV higher (its largest move is S's 1.38 Å, its shortest new contact is S–S at 2.04 Å and its highest filled level lies about 0.8 eV above the valence band); the same site from a starting structure with bonded anions, 0.32 eV higher (its largest move is S's 1.22 Å, its shortest new contact is S–S at 2.03 Å and its highest filled level lies about 0.6 eV above the valence band); the same site from a starting structure with an anion in the empty site, 0.42 eV higher; the same site from a starting structure with an anion in the empty site, 0.48 eV higher."]}, "run_times": {"this_property": ["The learned potential PET-OMat, relaxations of a supercell with a vacancy (59 atoms, 1 defect position): 2.3 min on 16 vCPUs (AMD EPYC).", "r²SCAN+rVV10 relaxation in a fixed cell, 27 runs (8 k-points): from 32 s (60 atoms, 5 steps) to 3.0 min (59 atoms, spin-polarised, 18 steps) on 16 vCPUs (AMD EPYC), summing to 34 min.", "r²SCAN+rVV10 single point, 30 runs: from 10 s (15 atoms, 48 k-points) to 51 s (59 atoms, 12 k-points, spin-polarised) on 16 vCPUs (AMD EPYC), summing to 19 min.", "r²SCAN+rVV10 single point (15 atoms, 32 k-points): 15 s on 4 vCPUs (AMD EPYC).", "Together these used 15 vCPU-hours.", "Its runs, timed or not, include those on the perfect crystal, but not any shared ones behind its element's energy."]}}